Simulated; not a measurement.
{"formula": "CeRhIn", "space_group": "P-62m", "property": "magnetic moments under pressure", "method": {"name": "r²SCAN, from cells of slightly less and more volume with the shape and atoms relaxed, at 0 K", "program": "dft", "known_error": "In our tests of r²SCAN on three strongly magnetic metals, the net moment's fall with pressure was within 12% of the measured one in two of them, but three times too small in YFe₂, and in 29 crystals whose d ln m/d ln V was 1 or more, another meta-GGA found no magnetic order in half, and typically differed by a factor of two in the rest."}, "notes": ["The remaining notes are on the crystal's structure and ground state.", "A real form can lie above another if it is made at high pressure or temperature. DFT can also misrank two forms, as r²SCAN puts rutile above anatase, and hcp Co above bcc.", "r²SCAN leaves the 4f electron of trivalent Ce at the Fermi level, which can make an insulator a metal. A partly filled 4f shell has several states in r²SCAN, and a calculation can end in one that is up to 0.1 eV per atom above the lowest.", "r²SCAN can give a metal moments that are too large, or that the real one lacks, and can choose the wrong order."], "caution": "Some of these results are doubtful; see the notes after them.", "values": {"log_moment_slope_with_log_volume": null, "hydrostatic_bulk_modulus_GPa": null}, "structure": {"cell": {"a": 7.59, "c": 4.025}, "sites": [["Ce", "3f", 0.4135, 0, 0], ["Rh", "1a", 0, 0, 0], ["Rh", "2d", "1/3", "2/3", 0.5], ["In", "3g", 0.7523, 0, 0.5]], "relaxed_in": "r²SCAN", "starting_structure": "a calculated one from the Materials Project"}, "ground_state": {"method": "r²SCAN", "program": "dft", "energy_above_hull_meV_per_atom": 34, "magnetic_order": "ferromagnetic", "kind_of_order_is_decided_in_this_method": false}, "notes_on_the_results": {"notes": ["Under pressure the cell's shape doesn't follow smoothly, so the numbers that follow may be far off, and don't count as results. With 2% less and more volume (steps of 0.02 in ln V), and the shape and atoms relaxed, in the same magnetic order, the pressure changes by +1.88 and −1.73 GPa, which is a bulk modulus of 90.2 GPa. Each 1% of volume changes a by 0.40% and c by 0.21%. The integral of the spin density's size, which is 0.34 μB per atom, changes by −3.10% when squeezed and by +2.77% when stretched, so d ln m/d ln V is 1.47. The net moment changes by −0.028 and +0.024 μB per formula unit.", "Its elastic constants didn't settle whether the structure is mechanically stable, and these results are for it with its symmetry kept.", "The remaining notes are on the crystal's structure and ground state.", "The crystal lies 34 meV per atom above another structure of this formula, one built by analogy with a form of LuRhIn, in space group Pnma.", "The magnetic order is undecided, since the lowest states are too close to rank with confidence."]}, "run_times": {"this_property": ["r²SCAN relaxation in a fixed cell, 7 runs (9 atoms, 588 k-points, spin-polarised): from 2.1 min (1 step) to 3.7 min (4 steps) on 16 vCPUs (AMD EPYC), summing to 20 min."]}}